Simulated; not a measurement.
{"what": "The passage of one Ga atom through monolayer 1H-MoS₂ with Re in place of one Mo.", "series": ["Metals through monolayer 1H-MoS₂ with Re in place of one Mo (the metal changes)", "Ga through openings in monolayer 1H-MoS₂ (the opening changes)"], "method": "Plane-wave PAW DFT in our DFT code, with a smooth cutoff about 450 eV, Gaussian smearing of 0.01 eV, a dipole correction and a search for lower electronic states at each minimum and top. Structures, and every value that names no other method, are from r²SCAN+rVV10 on Γ alone, at its own lattice constant. The values of HSE06+rVV10, rev-vdW-DF2, RPBE are single points at those structures, and not their own minima or saddles. HSE06's rVV10 has our DFT code's own fitted damping. RPBE has no dispersion. Each value under energies includes the change that r²SCAN+rVV10 gave on a Γ-centred 3×3 k-mesh. The periodic cell is neutral, with one guest, and the sheet free-standing, with no substrate, metal film or field. Energies are static, with no zero-point or thermal terms, and with collinear spin and no spin–orbit coupling.", "search": "The learned potential PET-MAD-S 1.6 proposed the structures: it dropped the atom on up to ten spots of each face (or of one, where they're alike) and put it at 16 random places in the sheet, all within 2.4 Å of the defect's middle, and relaxed 8 ways through, of which 2 had their minima relaxed in DFT. The minima and tops given here were then relaxed in r²SCAN+rVV10, with every atom free and the cell fixed, the tops by a climbing elastic band. The atom was also dropped into the widest channel in r²SCAN+rVV10 itself. The path is the lowest over all those hops, which may be joined through copies by symmetry. Hops that looked far lower than the highest weren't climbed. No path was tried on which the atom stays behind in place of one of the sheet's, so a lower route may exist. The landings and the path were chosen on the coarser k-mesh. In choosing the deepest minimum, two more within 0.15 eV of the lowest were also compared on the finer one.", "lab_check": "The barriers are unchecked, as we found no measured one for a metal's passage through a known opening. Against related measurements, mostly on supported sheets or bulk crystals, r²SCAN+rVV10 missed two of our marks. Taking a top under the free atom's energy plus 0.3 eV as passable, it gave 4 of 5 reported outcomes (3 of them inferred with DFT's help), but not the only one that was blocked, Au at bilayer silica. For K on graphene it gave a binding 46% (0.46 eV) stronger, and a height just over 7% lower, than those on graphite, against marks of 25% and 7%. It met our marks on 6 bond lengths in graphene's holes (1.2% off on average; 4 are EXAFS fits of N-doped carbon powders) and on adatoms' sites and magnetism (5 of 6 right, but not Co's site).", "known_errors": "The search can miss a lower path or minimum. A second one, with other random starts and twice the effort, moved 5 of 58 random cases' barriers by over 0.1 eV: one down by 0.4 eV (53%), and four up by 8 to 14%. Another learned potential led DFT to a barrier over 0.1 eV lower in 2 of 27 (by 4 to 5%), and to such a deeper minimum in 1 of 28 (by 7% of its binding). Cells about twice as large moved 10 barriers by 0.05 eV on average (1.5% of their mean, but 45% of the smallest), and their binding energies by up to 7%, though the cases that depend most on the k-mesh weren't among them. In 4 cases VASP, on the same structures, differed by up to 0.02 eV in the barrier (at most 8%) and up to 0.13 eV in the binding energy (29% of that one).", "definitions": "A minimum counts if the guest has pulled none of the sheet's atoms from its place and lies within 3.2 Å of the defect's axis, or else only where no other was found. A landing is the lowest such one that an atom dropped from that side relaxed into, which can lie within the sheet, or at which the proposed paths stopped at over 2.1 Å from the middle on that side, if the way from there has the same top. A barrier is the path's top over that landing, so it leaves out the energy to get away again afterwards. The binding energy is the free atom's and the empty sheet's, less that of the deepest minimum that counts, which needn't lie on the path. A height is over the sheet's middle plane, as that lies about the atom. The solid metal is α-Ga.", "empty_sheet": {"cell": "Mo26S54Re1", "unstrained_lattice_constant_A": 3.172, "faces_are_alike": true, "widest_straight_channel_radius_to_the_nuclei_A": 1.83, "cell_moment_muB": {"r²SCAN+rVV10": 1.0, "HSE06+rVV10": 1.0, "rev-vdW-DF2": 1.0, "RPBE": 1.0}, "about_the_moments": "On the finer k-mesh r²SCAN+rVV10 gives the cell 0.78 μB, so these moments, and the splitting of any levels, come partly from the coarser one.", "highest_filled_and_lowest_empty_level_from_the_upper_vacuum_eV": {"r²SCAN+rVV10": [-4.59, -4.41], "HSE06+rVV10": [-4.72, -4.29]}, "about": "This is the lowest form that was found from starts near the plain cut. One whose atoms have hopped to other sites could be lower.", "largest_move_as_the_opening_relaxed_A": 0.03}, "free_atom_moment_muB": {"r²SCAN+rVV10": 1.0, "HSE06+rVV10": 1.0, "rev-vdW-DF2": 1.0, "RPBE": 1.0}, "energies": {"barrier_from_above_eV": {"r²SCAN+rVV10": 4.0, "HSE06+rVV10": 3.89, "rev-vdW-DF2": 4.28, "RPBE": 4.45}, "binding_energy_eV": {"r²SCAN+rVV10": 1.67, "HSE06+rVV10": 1.83, "rev-vdW-DF2": 1.65, "RPBE": 1.1}, "top_over_the_free_atom_eV": {"r²SCAN+rVV10": 2.33, "HSE06+rVV10": 2.05, "rev-vdW-DF2": 2.63, "RPBE": 3.34}, "deepest_minimum_over_the_solid_metal_eV": {"r²SCAN+rVV10": 1.36}, "top_over_the_solid_metal_eV": {"r²SCAN+rVV10": 5.36}, "deepest_minimum_over_an_adatom_on_the_perfect_sheet_eV": {"r²SCAN+rVV10": -0.25, "HSE06+rVV10": -0.32, "rev-vdW-DF2": -0.34, "RPBE": -0.35}, "top_over_an_adatom_on_the_perfect_sheet_eV": {"r²SCAN+rVV10": 3.75, "HSE06+rVV10": 3.56, "rev-vdW-DF2": 3.94, "RPBE": 4.1}}, "agreement": {"barrier_from_above": "The 4 functionals span 0.56 eV (14% of r²SCAN+rVV10's value), and agree on the sign.", "binding_energy": "The 4 functionals span 0.73 eV (44% of r²SCAN+rVV10's value), and agree on the sign.", "top_over_the_free_atom": "The 4 functionals span 1.29 eV (55% of r²SCAN+rVV10's value), and agree on the sign."}, "rates": {"about": "log₁₀ of the passages a second of an atom at the upper landing, by Arrhenius's law with an assumed, and not calculated, attempt frequency of 10¹³ per second. It leaves out getting away on the far side, and the atom's leaving by easier ways.", "at_100_C": {"r²SCAN+rVV10": -41.0, "HSE06+rVV10": -39.5, "rev-vdW-DF2": -44.8, "RPBE": -47.1, "spread_in_decades": 7.6}, "at_400_C": {"r²SCAN+rVV10": -16.9, "HSE06+rVV10": -16.1, "rev-vdW-DF2": -19.0, "RPBE": -20.3, "spread_in_decades": 4.2}}, "landing_from_above": {"height_A": 3.39, "nearest_neighbours_A": {"S": [2.61, 2.64, 2.7]}, "guest_hirshfeld_moment_muB": 0.0, "guest_bader_charge_e": 0.67, "largest_move_of_a_sheet_atom_A": 0.26, "cell_moment_muB": {"r²SCAN+rVV10": 0.0, "HSE06+rVV10": 0.0, "rev-vdW-DF2": 0.0, "RPBE": 0.0}, "highest_filled_and_lowest_empty_level_from_the_upper_vacuum_eV": {"r²SCAN+rVV10": [-4.51, -4.15], "HSE06+rVV10": [-4.78, -3.99]}}, "top_of_the_path": {"height_A": 0.79, "nearest_neighbours_A": {"S": [2.12, 2.41, 2.46], "Re": [2.32], "Mo": [2.56, 2.94]}, "guest_hirshfeld_moment_muB": 0.0, "guest_bader_charge_e": 0.86, "sheet_bonds_opened": ["Mo–Re from 3.18 to 4.44 Å", "Re–S from 2.38 to 4.25 Å", "Re–S from 2.38 to 3.28 Å", "Mo–Re from 3.18 to 4.52 Å"], "sheet_bonds_made": ["Re–S from 3.99 to 2.73 Å"], "largest_move_of_a_sheet_atom_A": 1.25, "cell_moment_muB": {"r²SCAN+rVV10": 0.0, "HSE06+rVV10": 0.0, "rev-vdW-DF2": 0.0, "RPBE": 0.0}, "highest_filled_and_lowest_empty_level_from_the_upper_vacuum_eV": {"r²SCAN+rVV10": [-5.43, -4.89], "HSE06+rVV10": [-5.66, -4.68]}, "energy_of_bending_the_sheet_alone_eV": 6.36}, "path": {"about": "From above to below, in r²SCAN+rVV10, without the finer mesh. Energies count from the landing from above, and the images' include the smearing's entropy.", "steps": [{"minimum_eV": 0.0, "height_A": 3.39, "nearest_neighbours_A": {"S": [2.61, 2.64, 2.7]}}, {"hop": "not climbed, as it looked far lower than the highest"}, {"minimum_eV": 0.13, "height_A": 3.5, "nearest_neighbours_A": {"S": [2.69, 2.69, 2.7]}}, {"hop": "climbed", "top_eV": 4.04, "images_height_A": [3.5, 3.33, 2.83, 2.16, 1.65, 1.21, 0.79, 0.36, 0.0], "images_eV": [0.13, 0.46, 1.29, 1.76, 1.7, 2.66, 4.04, 3.36, 3.18], "images_cell_moment_muB": [0.0, 0.0, 0.0, 0.0, 0.0, 0.0, 0.0, 0.0, 0.0], "its_dips_relaxed": [{"minimum_eV": 1.53, "height_A": 1.74, "nearest_neighbours_A": {"S": [2.16, 2.16], "Re": [2.44]}}]}, {"minimum_eV": 3.18, "height_A": 0.0, "nearest_neighbours_A": {"S": [2.18, 2.18], "Re": [2.33], "Mo": [2.69, 2.69]}}, {"hop": "a copy of another by symmetry", "top_eV": 4.04, "images_height_A": [-0.0, -0.36, -0.79, -1.21, -1.65, -2.16, -2.83, -3.33, -3.5], "images_eV": [3.18, 3.36, 4.04, 2.66, 1.7, 1.76, 1.29, 0.46, 0.13], "images_cell_moment_muB": [0.0, 0.0, 0.0, 0.0, 0.0, 0.0, 0.0, 0.0, 0.0], "its_dips_relaxed": [{"minimum_eV": 1.53, "height_A": -1.74, "nearest_neighbours_A": {"S": [2.16, 2.16], "Re": [2.44]}}]}, {"minimum_eV": 0.13, "height_A": -3.5, "nearest_neighbours_A": {"S": [2.69, 2.69, 2.7]}}, {"hop": "not climbed, as it looked far lower than the highest"}, {"minimum_eV": 0.0, "height_A": -3.39, "nearest_neighbours_A": {"S": [2.61, 2.64, 2.7]}}], "crosses_this_far_from_the_axis_A": 0.8, "higher_paths_tops_eV": [4.15]}, "structures": {"about": "Cartesian positions in Å, from r²SCAN+rVV10, of the guest and of 24 of the sheet's atoms about its way.", "cell": [[14.276, 8.242, 0.0], [-14.276, 8.242, 0.0], [0.0, 0.0, 17.0]], "empty": ["Mo 3.18 0.01 0.00", "S 4.76 -0.91 1.56", "S -3.18 1.84 1.56", "S -3.18 1.84 -1.56", "Re 0.00 0.00 0.00", "S 1.57 -0.91 1.54", "S 1.57 -0.91 -1.54", "Mo -1.60 2.75 0.00", "S 0.00 1.81 1.54", "S 0.00 1.81 -1.54", "S -1.59 4.58 1.56", "S -1.59 4.58 -1.56", "Mo 1.60 2.75 0.00", "S 3.18 1.84 1.56", "S 3.18 1.84 -1.56", "S 1.59 4.58 1.56", "S 1.59 4.58 -1.56", "Mo -1.58 -2.76 0.00", "S 0.00 -3.67 1.56", "S 0.00 -3.67 -1.56", "Mo 1.58 -2.76 0.00", "Mo -3.18 0.01 0.00", "S -1.57 -0.91 1.54", "S -1.57 -0.91 -1.54"], "landing_from_above": ["Ga 1.48 2.60 3.41", "Mo 3.18 -0.06 0.01", "S 4.79 -0.94 1.56", "S -3.24 1.86 1.56", "S -3.22 1.86 -1.56", "Re 0.23 -0.12 0.01", "S 1.67 -0.98 1.64", "S 1.67 -0.97 -1.62", "Mo -1.70 2.82 0.00", "S -0.09 1.74 1.51", "S -0.06 1.76 -1.47", "S -1.62 4.61 1.59", "S -1.60 4.61 -1.58", "Mo 1.56 2.72 0.03", "S 3.19 1.79 1.57", "S 3.15 1.81 -1.53", "S 1.56 4.58 1.57", "S 1.56 4.54 -1.53", "Mo -1.56 -2.72 0.00", "S 0.01 -3.66 1.55", "S 0.02 -3.65 -1.56", "Mo 1.62 -2.75 0.00", "Mo -3.26 0.06 0.00", "S -1.54 -0.84 1.49", "S -1.53 -0.83 -1.49"], "top_of_the_path": ["Ga 0.57 0.74 0.94", "Mo 3.28 0.01 0.08", "S 4.86 -0.97 1.58", "S -3.22 1.81 1.60", "S -3.10 1.88 -1.48", "Re -0.03 -1.24 -0.10", "S 1.83 -1.19 1.65", "S 1.78 -0.95 -1.59", "Mo -1.63 2.89 0.18", "S -0.07 2.40 2.09", "S 0.00 1.86 -1.18", "S -1.63 4.78 1.64", "S -1.57 4.61 -1.48", "Mo 1.63 2.95 0.21", "S 3.25 1.87 1.68", "S 3.12 1.89 -1.41", "S 1.63 4.82 1.66", "S 1.57 4.62 -1.49", "Mo -1.93 -2.89 -0.09", "S -0.03 -3.54 1.38", "S -0.02 -3.61 -1.60", "Mo 1.88 -2.89 -0.09", "Mo -3.26 -0.01 -0.01", "S -1.76 -1.08 1.52", "S -1.74 -0.99 -1.66"]}, "run_times": ["relaxation with r²SCAN+rVV10 in our DFT code (3 atoms): 6 s on 8 vCPUs (AMD EPYC).", "starting structures, relaxed by the learned potential PET-MAD-S 1.6 (81 atoms): 41 s on 4 vCPUs (AMD EPYC).", "r²SCAN+rVV10 relaxations in our DFT code, with searches for lower electronic states, 13 runs (81 to 82 atoms): 72 to 1,305 s each on 16 vCPUs (AMD EPYC, AMD EPYC 9755, Intel Xeon).", "a search for resting places and paths, by the learned potential PET-MAD-S 1.6 (82 atoms): 2,178 s on 8 vCPUs (AMD EPYC).", "r²SCAN+rVV10 climbing elastic band in our DFT code, with a search for lower electronic states at its top, 2 runs (82 atoms): 6,039 to 8,520 s each on 16 vCPUs (Intel Xeon).", "single points in our DFT code, with searches for lower electronic states, by r²SCAN+rVV10, rev-vdW-DF2, RPBE, 6 runs (1 to 82 atoms): 338 to 1,548 s each on 16 vCPUs (AMD EPYC, AMD EPYC 9755, Intel Xeon 6975P-C).", "HSE06+rVV10 single point in our DFT code, started from r²SCAN+rVV10's, with searches for lower electronic states, 2 runs (82 atoms): 59 to 81 s each on one H100.", "single points in our DFT code, with searches for lower electronic states, by r²SCAN+rVV10 (81 atoms): 267 s on 16 vCPUs (AMD EPYC 9755).", "HSE06+rVV10 single point in our DFT code, started from r²SCAN+rVV10's, with searches for lower electronic states, 2 runs (1 to 81 atoms): 29 to 32 s each on one H200.", "r²SCAN+rVV10 relaxation of the solid metal in our DFT code (4 atoms): 25 s on 8 vCPUs (AMD EPYC)."]}